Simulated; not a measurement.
{"formula": "KTb(C2O4)(SO4)·H2O", "space_group": "P2_1/c", "property": "effective masses", "method": {"name": "r²SCAN+rVV10 without spin–orbit coupling or phonons, as the bare bands' conductivity masses, averaged over each edge's carriers at 300 K", "program": "Our DFT code and BoltzTraP2 26.3.1"}, "notes": ["A carrier's mass is the harmonic mean over directions.", "The distance to the next band is the least at one k-point, among the states within 0.1 eV of the edge.", "A density-of-states mass gives the effective density of states at 300 K, and can lie under the conductivity mass where a band isn't parabolic.", "Real 4f levels, which are left out, can lie within the gap, and then take the place of a band edge.", "Values are capped at 50 mₑ. A heavier mass is only rough, and the interpolation's noise can make it far too light.", "The remaining notes are on the crystal's structure and ground state.", "Tb is calculated as trivalent, with its 4f electrons held in the core, so their moment and levels are left out. Its PAW file is pslibrary's, regenerated with an added f projector that was set by agreement with VASP.", "Tb's filled 4f level can really lie above the anions' bands, and narrow the gap greatly.", "The gap in r²SCAN+rVV10 is usually too narrow, unless a real 4f level lies inside it."], "caution": "Some of these results are doubtful; see the notes after them.", "values": {"electron_mass_mₑ": 3.9, "electron_masses_by_direction_mₑ": {"along b": 1.7, "at 8° from the normal to the bc plane": 10, "at 8° from c": 12}, "electron_density_of_states_mass_mₑ": 4.4, "effective_density_of_conduction_states_at_300_K_per_cm3": 2.4e+20, "conduction_bottom_at": "Γ", "distance_to_the_next_conduction_band_eV": 0.0, "hole_mass_mₑ": 20, "hole_masses_by_direction_mₑ": {"along a": 7.6, "along b": "over 50", "normal to the ab plane": "over 50"}, "hole_density_of_states_mass_mₑ": 14, "effective_density_of_valence_states_at_300_K_per_cm3": 1.3e+21, "valence_top_at": "Γ", "distance_to_the_next_valence_band_eV": 0.0}, "structure": {"cell": {"a": 6.518, "b": 8.478, "c": 14.454, "beta": 112.97}, "sites": [["K", "4e", 0.037, 0.1506, 0.3021], ["Tb", "4e", 0.3302, 0.2441, 0.5854], ["H", "4e", 0.0334, 0.0373, 0.92], ["H", "4e", 0.2679, 0.0341, 0.9159], ["C", "4e", 0.3659, 0.5337, 0.7327], ["C", "4e", 0.4118, 0.0382, 0.7794], ["S", "4e", 0.2632, 0.6656, 0.0274], ["O", "4e", 0.0541, 0.7431, 0.961], ["O", "4e", 0.1751, 0.0936, 0.9435], ["O", "4e", 0.2171, 0.0512, 0.1705], ["O", "4e", 0.2462, 0.006, 0.5027], ["O", "4e", 0.2636, 0.1284, 0.7236], ["O", "4e", 0.3003, 0.6878, 0.1334], ["O", "4e", 0.3479, 0.6088, 0.8036], ["O", "4e", 0.3943, 0.5533, 0.3449], ["O", "4e", 0.4504, 0.7365, 0.0083]], "relaxed_in": "r²SCAN+rVV10", "starting_structure": "a measured one from the Crystallography Open Database"}, "ground_state": {"method": "r²SCAN+rVV10", "program": "our DFT code", "energy_above_hull_meV_per_atom": 15, "magnetic_order_without_4f_moments": "none"}, "notes_on_the_results": {"notes": ["Holes, whose edge lies at Γ: 7.56 mₑ along a, 95 along b and 240 normal to the ab plane, with a harmonic mean of 20.4. Their density-of-states mass, with all bands and valleys, is 13.9 mₑ. At the edge's own wavevector, the next band lies 0.02 eV lower. Among the states within 0.1 eV of the edge, that vertical distance falls to zero."], "on_the_method": {"known_error": "We have no test on bands as narrow as its electrons' and holes', whose masses depend strongly on the functional, and whose real carriers often hop as small polarons."}}, "run_times": {"this_property": ["Our DFT code, r²SCAN+rVV10 single point with band energies, 5 runs (64 atoms, 18 k-points): from 22 s (bands at 28 k-points) to 3.4 min (bands at 320 k-points) on 16 vCPUs (AMD EPYC), summing to 9.5 min.", "BoltzTraP2, band interpolation and Boltzmann transport (64 atoms, 16 bands, 392 irreducible k-points): 5 s on 4 vCPUs (Intel Xeon).", "Together these used 2.5 vCPU-hours."]}}